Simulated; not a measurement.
{"formula": "NaAmBO3", "space_group": "C2/m", "property": "band gap", "method": {"name": "HSE06, without phonons or spin–orbit coupling", "program": "our DFT code", "known_error": "We have no test on such magnets, and in our tests on four magnetic dioxides of actinides HSE06 missed the measured gap by 0.3 eV on average."}, "notes": ["With americium this gap may depend on the code: in our one test, of its diiodide, VASP's was 0.4 eV narrower than our DFT code's.", "HSE06 with spin–orbit coupling isn't set up here for magnets.", "Spin–orbit coupling, which is left out, splits a partly filled f shell, and may change this gap markedly.", "The remaining notes are on the crystal's structure and ground state.", "Nearly all the compounds of Am from which the hull is built are copies of like elements' compounds, so a missing competing phase is likelier than usual.", "A partly filled 5f shell has several states in r²SCAN, and a calculation can end in one that is up to 0.1 eV per atom above the lowest, with another gap and another ranking of the magnetic orders. In our tests against measurement, r²SCAN bound trivalent americium too weakly, by about 0.8 eV for each Am atom, and tetravalent by 0.4. So it can make americium divalent where it really isn't.", "The ground state's moments on americium are the spins alone, without the orbital moments that spin–orbit coupling brings. In trivalent americium, the usual kind, the orbital moment cancels the spin, so americium may really have no moment.", "r²SCAN can give a metal moments that are too large, or that the real one lacks, and can choose the wrong order."], "caution": "The crystal's structure or ground state is in some doubt; see the notes after the results.", "structure": {"cell": {"a": 9.208, "b": 5.416, "c": 6.023, "beta": 101.94}, "sites": [["Na", "2a", 0, 0, 0], ["Na", "2c", 0, 0, 0.5], ["Am", "4i", 0.3335, 0, 0.2641], ["B", "4i", 0.3334, 0, 0.7493], ["O", "4i", 0.2082, 0, 0.843], ["O", "8j", 0.1047, 0.2811, 0.3037]], "relaxed_in": "r²SCAN", "starting_structure": "a guess, made by putting other elements into another crystal's structure, with its cell estimated from like compounds, by learned potentials and a fit to DFT's volumes"}, "values": {"band_gap_eV": 0.9, "gap_type": "direct", "valence_top_at": "Γ", "conduction_bottom_at": "Γ", "least_direct_gap_eV": 0.9, "band_gap_with_spin_orbit_eV": null}, "ground_state": {"method": "r²SCAN", "program": "our DFT code", "energy_above_hull_meV_per_atom": 34, "band_gap_eV": 0.0, "band_gap_with_spin_orbit_eV": 0.0, "magnetic_order": "ferromagnetic", "kind_of_order_is_decided_in_this_method": false}, "notes_on_the_results": {"notes": ["Both edges belong to the majority spin.", "The structure was relaxed as a metal's, since r²SCAN leaves it no gap.", "The remaining notes are on the crystal's structure and ground state.", "The magnetic order is undecided, since the lowest states are too close to rank with confidence.", "r²SCAN puts the filled 5f levels of americium too high and the empty ones too low, which can close a gap, and then makes its magnetic order unreliable. Such salts are usually insulators, so the real crystal may well have a gap.", "Spin–orbit coupling takes the ground state's density of states at the Fermi level from 0.06 to 0.23 per eV per atom."]}, "run_times": {"this_property": ["Our DFT code, HSE06 single point with band energies, 2 runs (12 atoms, 100 k-points, spin-polarised): 2.8 min (bands at 5 k-points) and 4.2 min (bands at 8 k-points) on 16 vCPUs (Intel Xeon).", "Our DFT code, PBEsol+U single point (12 atoms, 18 k-points, spin-polarised): 6 s on 4 vCPUs (Intel Xeon).", "Our DFT code, HSE06 single point (12 atoms, 100 k-points, spin-polarised): 2.0 min on 16 vCPUs (Intel Xeon).", "Together these used 2.4 vCPU-hours."]}}